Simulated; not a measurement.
{"formula": "RuO2", "space_group": "Pbcn", "property": "magnetic ground state among collinear orders", "method": {"name": "r²SCAN", "program": "dft", "known_error": "On oxides and halides that come out as metals without a U in our tests, it told rightly whether a magnet has a net moment or is an antiferromagnet in 25 of 44, and gave moments to 32 of 38 that have no magnetic order. Its competing phases and elements may have used any of our builds. Put on one zero, their energies agreed within 0.13 meV per atom in nine of ten, but about one magnetic run in fifty ended in another state."}, "notes": ["The moments are spins alone, and a site's is that within a sphere whose radius is about 0.4 of its atom's shortest bond. That holds only a third to three quarters of a 4d or 5d ion's spin.", "Without a U, r²SCAN can turn an insulating oxide or halide with moments into a metal.", "r²SCAN can give a metal moments that are too large, or that the real one lacks, and can choose the wrong order."], "caution": "Some of these results are doubtful; see the notes after them.", "values": {"magnetic_order": "antiferromagnetic", "kind_of_order_is_decided_in_this_method": true, "net_moment_μB_per_formula_unit": 0.0, "site_moments_μB": {"Ru": [0.78, -0.78], "O": [0.09, -0.09]}, "list_of_orders": [{"order": "the ground state's order (spins opposed in all of the Ru–Ru pairs at 3.01 Å, all at 3.52 Å, none at 3.56 Å and all at 4.73 Å)", "energy_meV_per_magnetic_atom": -62}, {"order": "spins opposed in none of the Ru–Ru pairs at 3.01 Å, all at 3.52 Å, all at 3.56 Å and none at 4.73 Å", "energy_meV_per_magnetic_atom": -32}, {"order": "spins opposed in half of the Ru–Ru pairs at 3.01 Å, all at 3.52 Å, half at 3.56 Å and half at 4.73 Å", "energy_meV_per_magnetic_atom": -32}, {"order": "spins opposed in all of the Ru–Ru pairs at 3.01 Å, half at 3.52 Å, half at 3.56 Å and none at 4.73 Å (0.6 μB on Ru)", "energy_meV_per_magnetic_atom": -17.7}, {"order": "no moments", "energy_meV_per_magnetic_atom": 0}]}, "structure": {"cell": {"a": 4.349, "b": 5.575, "c": 5.119}, "sites": [["Ru", "4c", 0, 0.1442, 0.25], ["O", "8d", 0.2375, 0.1155, 0.5819]], "relaxed_in": "r²SCAN", "starting_structure": "a calculated one from the Open Quantum Materials Database"}, "ground_state": {"method": "r²SCAN", "program": "dft", "energy_above_hull_meV_per_atom": 49}, "notes_on_the_results": {"notes": ["By their coarse meshes of k-points, the list's energies can be several meV off.", "The crystal lies 49 meV per atom above another structure of this formula, a measured one (COD 9007541) in space group P4_2/mnm.", "Spins are opposed in all of the Ru–Ru pairs at 3.02 Å and in all at 3.54 Å. The spins form alternating (101) layers, 1.7 Å apart.", "This is the lowest state found from 16 collinear starts. The list's distances and energies, per Ru, are from rougher runs with fewer k-points, on the structure relaxed from parallel spins. With the two compared states relaxed and with the full k-points, this state lies 65 meV per Ru below the state without moments. The list leaves out further states, from −11.8 up.", "The ground state leaves out spin–orbit coupling, which is strong on Ru, and can change or remove the moments, and with them the order and any gap."]}}